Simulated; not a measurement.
{"formula": "MgB4", "space_group": "Pnma", "property": "relaxed structure and ground state", "method": {"name": "r²SCANh", "program": "dft", "in_general": "The crystal is relaxed with density functional theory in a plane-wave PAW code, using r²SCANh, a hybrid of r²SCAN with a tenth of exact exchange, with spin. DFT starts from a learned potential's guess (PET-MAD or PET-OMat) where that lies near the starting structure, and from the starting structure too where the guess goes far. A few collinear magnetic orders are tried wherever a moment survives, and the relaxation keeps the starting symmetry unless such an order lowers it. All this is at 0 K, for perfectly ordered crystals, without zero-point energy, spin–orbit coupling, a Hubbard U or long-range dispersion forces. Here r²SCAN relaxes each crystal first and searches its magnetic orders. r²SCANh then relaxes it again on a coarser k-mesh, and its energy is corrected to the usual mesh by the change that r²SCAN shows between the two. That leaves an error of about 2 meV per atom in an insulator, and up to 20 in a metal. Where both functionals give a crystal no moments and a gap of over 0.15 eV, and r²SCAN shows that the coarser mesh displaces its structure, that is corrected in the same way."}, "values": {"volume_Å3_per_atom": 8.85, "density_g_per_cm3": 2.54, "formation_energy_eV_per_atom": -0.175, "band_gap_eV": 0.79, "least_direct_gap_eV": 1.24, "magnetic_order": "none"}, "structure": {"cell": {"a": 5.466, "b": 4.372, "c": 7.404}, "sites": [["Mg", "4c", 0.0448, 0.25, 0.1386], ["B", "4c", 0.053, 0.25, 0.6475], ["B", "4c", 0.222, 0.25, 0.8472], ["B", "8d", 0.1328, 0.058, 0.4371]], "relaxed_in": "r²SCANh", "starting_structure": "a measured one from the Crystallography Open Database", "before_relaxation": {"space_group": "Pnma", "cell": {"a": 5.464, "b": 4.428, "c": 7.472}, "sites": [["Mg", "4c", 0.051, 0.25, 0.136], ["B", "4c", 0.059, 0.25, 0.646], ["B", "4c", 0.225, 0.25, 0.843], ["B", "8d", 0.13, 0.058, 0.434]]}}, "measured": ["Measured at an unlisted temperature: a = 5.464 Å, b = 4.428 Å and c = 7.472 Å (Comptes Rendus Hebdomadaires des Seances de l'Academie des Sciences, Serie C, Sciences Chimiques 275, 41, 1972; COD 1511477). The relaxed volume is 2.1% smaller. In the measured cell, the relaxed fractional coordinates put every atom within 0.04 Å of its measured place."], "notes_on_the_results": {"notes": ["Relaxed MgB₄: space group Pnma, 20 atoms in the primitive cell, 8.85 Å³ per atom, 2.54 g/cm³", "Neighbours: Mg has 13 B at 2.36 to 2.96 Å and 2 Mg at 3.04 Å [2 more B at 3.10 Å]. B1 has 6 B at 1.74 to 1.82 Å and 2 Mg at 2.75 Å. B2 has 4 B (2 at 1.70, 1 at 1.74 and 1 at 1.81 Å) and 3 Mg (1 at 2.36 and 2 at 2.63 Å). B3 has 5 B at 1.68 to 1.82 Å and 3 Mg (1 at 2.41, 1 at 2.47 and 1 at 2.67 Å).", "Formation energy: −0.175 eV per atom, from hcp Mg (space group P6_3/mmc) and α-rhombohedral B (space group R-3m).", "Magnetism: no moments.", "r²SCAN had relaxed the crystal to 8.88 Å³ per atom.", "Band gap (r²SCANh): 0.79 eV, indirect, from Γ to a point near k = (0.34, 0, 0.47). The least direct gap is 1.24 eV, at a point near k = (0, 0, 0.15). On this structure r²SCAN's gap is 0.46 eV, and its least direct gap is 0.90 eV. Here k is in the reciprocal axes of the conventional cell."]}, "run_times": {"this_calculation": ["r²SCAN single point, 4 runs (20 atoms): from 4 s (54 k-points) to 14 s (224 k-points) on 4 vCPUs (AMD EPYC), summing to 42 s.", "r²SCAN relaxation (20 atoms, 96 k-points, 8 steps): 5 s on 16 vCPUs (AMD EPYC).", "r²SCANh relaxation (20 atoms, 54 k-points, 7 steps): 35 s on 16 vCPUs (AMD EPYC).", "r²SCAN single point with band energies (20 atoms, 120 k-points, bands at 151 k-points): 5 s on 16 vCPUs (AMD EPYC).", "r²SCAN single point with band energies (20 atoms, 120 k-points, bands at 21 k-points): 7 s on 4 vCPUs (AMD EPYC).", "r²SCANh single point (20 atoms, 108 k-points): 11 s on 16 vCPUs (AMD EPYC).", "r²SCANh single point with band energies (20 atoms, 108 k-points, bands at 3 k-points): 33 s on 16 vCPUs (AMD EPYC).", "Together these used 27 vCPU-minutes."]}}